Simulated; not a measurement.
{"formula": "CsRbSb2O4", "space_group": "C2", "property": "relaxed structure and formation energy", "method": {"name": "r²SCAN", "program": "dft", "known_error": "On oxides and halides in our tests, it missed measured formation enthalpies by 0.07 eV per atom and volumes by 1% on average. Its competing phases and elements may have used any of our builds. Put on one zero, their energies agreed within 0.13 meV per atom in nine of ten, but about one magnetic run in fifty ended in another state."}, "notes": ["The values with spin–orbit coupling rest on a further run, with no atom moved. All the others leave it out.", "The hull is built from a list of measured and predicted phases of these elements, in the same method. Most of those were relaxed by a learned potential and then loosely by DFT, which in a few left the potential's cell as it was.", "A label such as Sb1 counts that element's sites, in the structure's order.", "The formation energy is relative to bcc Cs, bcc Rb, rhombohedral Sb and O₂ molecules.", "Our list of phases has no other structure of this formula, so none was compared.", "The gap in r²SCAN is typically 20 to 30% too narrow, by our tests."], "structure": {"cell": {"a": 8.04, "b": 9.664, "c": 5.583, "beta": 122.6}, "sites": [["Cs", "2a", 0, 0, 0], ["Rb", "2b", 0, 0.7106, 0.5], ["Sb", "2a", 0, 0.4322, 0], ["Sb", "2b", 0, 0.2662, 0.5], ["O", "4c", 0.1735, 0.3921, 0.4539], ["O", "4c", 0.1743, 0.3054, 0.9571]], "relaxed_in": "r²SCAN", "before_relaxation": {"source": "a calculated one from the Open Quantum Materials Database", "space_group": "C2", "cell": {"a": 8.079, "b": 8.862, "c": 5.657, "beta": 122.94}, "sites": [["Cs", "2a", 0, 0, 0], ["Rb", "2b", 0, 0.7168, 0.5], ["Sb", "2a", 0, 0.4487, 0], ["Sb", "2b", 0, 0.2667, 0.5], ["O", "4c", 0.1741, 0.4062, 0.454], ["O", "4c", 0.1762, 0.3085, 0.959]]}}, "values": {"formation_energy_eV_per_atom": -1.627, "energy_above_hull_meV_per_atom": 7, "cohesive_energy_eV_per_atom": 3.86, "band_gap_eV": 2.73, "gap_is_direct": false, "least_direct_gap_eV": 2.75, "density_g_per_cm3": 4.78, "volume_Å3_per_atom": 22.84, "magnetic_order": "none", "formation_energy_with_spin_orbit_eV_per_atom": -1.62, "band_gap_with_spin_orbit_eV": 2.72, "least_direct_gap_with_spin_orbit_eV": 2.74, "dimensions_of_bonding": 3, "is_polar": true, "nearest_neighbours_Å": {"Sb–O": 1.97, "Rb–O": 2.89, "Cs–O": 2.94}, "neighbours": {"Cs": "6 O (2 at 2.94, 2 at 3.13 and 2 at 3.33 Å)", "Rb": "6 O (2 at 2.89, 2 at 3.05 and 2 at 3.45 Å)", "Sb1": "4 O (2 at 1.97 and 2 at 2.17 Å) [SbO₄, all to one side, with angles of 78, 89, 103 and 159°]", "Sb2": "4 O (2 at 1.97 and 2 at 2.18 Å) [SbO₄, all to one side, with angles of 78, 90, 104 and 160°]", "O1": "2 Sb at 1.97 and 2.17 Å (102° apart), 1 Cs at 2.94 Å and 2 Rb at 3.05 and 3.45 Å", "O2": "2 Sb at 1.97 and 2.18 Å (101° apart), 1 Rb at 2.89 Å and 2 Cs at 3.13 and 3.33 Å"}, "shortest_distances_of_other_pairs_Å": {"Sb–Sb": 3.22, "Cs–Sb": 3.8, "Rb–Sb": 3.88, "Cs–Rb": 3.95}, "lowest_mixture_of_other_formulas": [{"formula": "CsSbO2", "space_group": "C2/c", "share_of_atoms": 0.5, "formation_energy_eV_per_atom": -1.635, "structure_is_from": "the Materials Project"}, {"formula": "RbSbO2", "space_group": "C2/c", "share_of_atoms": 0.5, "formation_energy_eV_per_atom": -1.634, "structure_is_from": "the Materials Project"}], "energy_above_that_mixture_meV_per_atom": 7}, "notes_on_the_results": {"notes": ["DFT reaches this structure both by itself and after a learned potential has taken the relaxation's first steps. No distortion of lower symmetry was looked for, except any that an order of spins or orbitals brings, so the crystal may be unstable against one.", "Through its 4 O, each Sb shares edges with 2 Sb. That count leaves out Cs and Rb.", "No moments survive from a start with parallel spins.", "The band gap is indirect, from a point near k = (0, 0.56, 0) to a point near k = (0.19, 1, 0.05). The least direct gap lies at a point near k = (0.19, 1, 0.05). Here k is in the reciprocal axes of the conventional cell."]}, "run_times": {"relaxation_and_ground_state": ["The learned potential PET-MAD, first guess at the structure, which DFT may not use (8 atoms): 20 s on 4 vCPUs (Intel Xeon).", "r²SCAN single point, 4 runs (8 atoms): from 10 s (36 k-points) to 26 s (224 k-points) on 4 vCPUs (Intel Xeon), summing to 65 s.", "r²SCAN relaxation, 3 runs (8 atoms): from 9 s (36 k-points, 2 steps) to 21 s (48 k-points, 9 steps) on 4 vCPUs (Intel Xeon), summing to 45 s.", "r²SCAN single point with band energies, 2 runs (8 atoms, 48 k-points): 11 s (bands at 26 k-points) and 28 s (bands at 91 k-points) on 4 vCPUs (Intel Xeon).", "r²SCAN+SOC single point with band energies (8 atoms, 36 k-points, bands at 12 k-points): 9 s on 16 vCPUs (Intel Xeon).", "Together these used 14 vCPU-minutes."]}}